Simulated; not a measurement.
{"series": "Selective deposition: a molecule's loss from a layer of aniline on a disordered RuO₂ layer on Ru(0001), with 3.8 OH per nm² (a model of ruthenium's native oxide), by each co-reactant", "what_changes": "the co-reactant", "about": "These values are gathered from the members' own records, and the series may have further members that aren't given here. A pair of members is compared in the methods that have both. The methods disagree on it if two put it in opposite orders, each by more than any stated margin, and it's otherwise too close to tell if one is within that margin. Signs are counted likewise. A percentage is null where the mean size is within the margin. Agreement between methods doesn't show that they're right.", "quantities": [{"quantity": "the energy of the fastest reaction's top, from the reactants, in eV", "methods_and_checks": ["Each member is the first loss from one small, full layer, of a molecule from its better-held half (or of the nearest pairs, for a disulfide). A molecule's going back as it came is left out of the losses by heat. Which sorts were searched depends on what lies near those molecules, such as a proton of the face's, so a difference between members may be their packings' doing. A lower path, or another reaction altogether, may exist. Plane-wave PAW DFT on slabs in the DFT code. Learned potentials proposed the structures, r²SCAN+rVV10 converged them, and any other method is a single point on those. Energies have no zero-point terms. The fastest of the searched reactions is taken for each member, by transition-state theory at 250 °C and 10 Pa, so its sort can change along the series. No rate can exceed the gas's collisions with a site. A star marks what is bound to the surface, and an amorphous face is one small patch, whose sites may not be typical. A product can fall back until its by-product leaves, or until a further step uses it up, which is assumed to take a second. An H atom that splits off an arriving molecule on a metal is assumed not to return. This method's transition states missed our check against measurements: r²SCAN+rVV10 put 18 of 19, mostly of small molecules on silicon and metals, lower against the gas than experiments do, and was off by 0.38 eV on average (76% of their mean size, or 3.7 decades in a rate at 250 °C), and rev-vdW-DF2 by 0.30 eV (59%). A second check judged r²SCAN+rVV10's mean errors by pass marks that we fixed beforehand. Its measurements are mostly of small molecules, and its desorptions mostly of weakly bound ones, near 200 K. The 55 free-energy barriers to desorption from metals were 22% off, mostly too high, which passes, but is no better than guessing one value for all (rev-vdW-DF2 was 30% off, mostly too low, and misses). Without Au and Ag r²SCAN+rVV10's error is 32%, which would miss. The 31 on bare oxides and graphite were 18% off, which passes (rev-vdW-DF2 was 29% off, and misses). The 20 prefactors of desorption were 1.5 decades off, mostly too high, which only just passes, but is no better than guessing one value for all. The 16 free-energy barriers to a first reaction on metals were 26% off, mostly too low, which misses (rev-vdW-DF2 was 26% off, mostly too low, and misses). The 14 free-energy barriers to a layer's decomposition on metals were 51% off, mostly too high, which misses, and is no better than guessing one value for all (rev-vdW-DF2 was 50% off, and misses). The worst was four times too high, in a perfect layer that left its fragments no free site, and 3 more layers gave no value. The 10 chances that a precursor reacts at a collision were 4.2 decades off, too high in 8, which misses, and is no better than guessing one value for all (rev-vdW-DF2 was 4.0 decades off, too high in 8, and misses). About half of those references are our estimates from the dose that saturates a face, whereas the calculation is for its best site. The 12 chances that H₂ or CH₄ reacts at a collision with a metal were 1.6 decades off, too high in 12, which passes (rev-vdW-DF2 was 1.0 decades off, too high in 10, and passes). The 43 full layers' densities were 27% off, which misses. On metals the outcome was right for 42 of 43 molecules that react on heating, and 18 of 27 that leave whole, which misses. Another 5 of its slowest cases hadn't ended. No rate was checked for a precursor of Mo, Ru or Hf, on a native oxide, or for any precursor on a layer. These are calculated steps on ideal slabs, and no forecast of whether or where a film grows, even where the methods agree. A rule that we built on such steps called 22 of 50 published cases of selective deposition rightly (44%), where always saying “no selectivity” gets 25."], "members": [{"member": "H₂ [hydrogen]", "note": "C₆H₆N* + H₂ → aniline + H*. In r²SCAN+rVV10 its products lie 0.37 eV above that top, which can matter more to its rate. ", "r²SCAN+rVV10": 0.38, "rev-vdW-DF2": 0.48, "optB88-vdW": 0.51}, {"member": "H₂O [water]", "note": "C₆H₆N* + H₂O → aniline + OH*. A stretch of its way has no located saddle, and a higher one may lie there. In r²SCAN+rVV10 its products lie 0.85 eV above that top, which can matter more to its rate. The energy of C₆H₆N* + H₂O → aniline + OH* with its by-product in the gas is that of the settled product, which is taken to form as that leaves. No barrier to its settling was searched for, so the rate is an upper limit. ", "r²SCAN+rVV10": -0.11, "rev-vdW-DF2": 0.2, "optB88-vdW": 0.19}], "agreement": {"margin": 0.03, "all methods": {"on_each_member's_sign": {"agree": 1, "disagree": 1}, "on_each_pair's_order": {"agree": 1, "disagree": 0}}, "rev-vdW-DF2 against r²SCAN+rVV10": {"on_each_member's_sign": {"agree": 1, "disagree": 1}, "on_each_pair's_order": {"agree": 1, "disagree": 0}, "mean_difference": 0.205, "mean_absolute_difference_as_percent_of_the_mean_size": 83.7, "mean_absolute_difference_in_changes_between_members_as_percent_of_their_mean_size": 42.9}, "optB88-vdW against r²SCAN+rVV10": {"on_each_member's_sign": {"agree": 1, "disagree": 1}, "on_each_pair's_order": {"agree": 1, "disagree": 0}, "mean_difference": 0.215, "mean_absolute_difference_as_percent_of_the_mean_size": 87.8, "mean_absolute_difference_in_changes_between_members_as_percent_of_their_mean_size": 34.7}}}, {"quantity": "the fastest reaction's barrier from the bound molecule, in eV", "methods_and_checks": ["Each member is the first loss from one small, full layer, of a molecule from its better-held half (or of the nearest pairs, for a disulfide). A molecule's going back as it came is left out of the losses by heat. Which sorts were searched depends on what lies near those molecules, such as a proton of the face's, so a difference between members may be their packings' doing. A lower path, or another reaction altogether, may exist. Plane-wave PAW DFT on slabs in the DFT code. Learned potentials proposed the structures, r²SCAN+rVV10 converged them, and any other method is a single point on those. Energies have no zero-point terms. The fastest of the searched reactions is taken for each member, by transition-state theory at 250 °C and 10 Pa, so its sort can change along the series. No rate can exceed the gas's collisions with a site. A star marks what is bound to the surface, and an amorphous face is one small patch, whose sites may not be typical. A product can fall back until its by-product leaves, or until a further step uses it up, which is assumed to take a second. An H atom that splits off an arriving molecule on a metal is assumed not to return. This method's transition states missed our check against measurements: r²SCAN+rVV10 put 18 of 19, mostly of small molecules on silicon and metals, lower against the gas than experiments do, and was off by 0.38 eV on average (76% of their mean size, or 3.7 decades in a rate at 250 °C), and rev-vdW-DF2 by 0.30 eV (59%). A second check judged r²SCAN+rVV10's mean errors by pass marks that we fixed beforehand. Its measurements are mostly of small molecules, and its desorptions mostly of weakly bound ones, near 200 K. The 55 free-energy barriers to desorption from metals were 22% off, mostly too high, which passes, but is no better than guessing one value for all (rev-vdW-DF2 was 30% off, mostly too low, and misses). Without Au and Ag r²SCAN+rVV10's error is 32%, which would miss. The 31 on bare oxides and graphite were 18% off, which passes (rev-vdW-DF2 was 29% off, and misses). The 20 prefactors of desorption were 1.5 decades off, mostly too high, which only just passes, but is no better than guessing one value for all. The 16 free-energy barriers to a first reaction on metals were 26% off, mostly too low, which misses (rev-vdW-DF2 was 26% off, mostly too low, and misses). The 14 free-energy barriers to a layer's decomposition on metals were 51% off, mostly too high, which misses, and is no better than guessing one value for all (rev-vdW-DF2 was 50% off, and misses). The worst was four times too high, in a perfect layer that left its fragments no free site, and 3 more layers gave no value. The 10 chances that a precursor reacts at a collision were 4.2 decades off, too high in 8, which misses, and is no better than guessing one value for all (rev-vdW-DF2 was 4.0 decades off, too high in 8, and misses). About half of those references are our estimates from the dose that saturates a face, whereas the calculation is for its best site. The 12 chances that H₂ or CH₄ reacts at a collision with a metal were 1.6 decades off, too high in 12, which passes (rev-vdW-DF2 was 1.0 decades off, too high in 10, and passes). The 43 full layers' densities were 27% off, which misses. On metals the outcome was right for 42 of 43 molecules that react on heating, and 18 of 27 that leave whole, which misses. Another 5 of its slowest cases hadn't ended. No rate was checked for a precursor of Mo, Ru or Hf, on a native oxide, or for any precursor on a layer. These are calculated steps on ideal slabs, and no forecast of whether or where a film grows, even where the methods agree. A rule that we built on such steps called 22 of 50 published cases of selective deposition rightly (44%), where always saying “no selectivity” gets 25."], "members": [{"member": "H₂ [hydrogen]", "note": "C₆H₆N* + H₂ → aniline + H*. In r²SCAN+rVV10 its products lie 0.37 eV above that top, which can matter more to its rate. ", "r²SCAN+rVV10": 0.43, "rev-vdW-DF2": 0.53, "optB88-vdW": 0.59}, {"member": "H₂O [water]", "note": "C₆H₆N* + H₂O → aniline + OH*. A stretch of its way has no located saddle, and a higher one may lie there. In r²SCAN+rVV10 its products lie 0.85 eV above that top, which can matter more to its rate. The energy of C₆H₆N* + H₂O → aniline + OH* with its by-product in the gas is that of the settled product, which is taken to form as that leaves. No barrier to its settling was searched for, so the rate is an upper limit. ", "r²SCAN+rVV10": 1.15, "rev-vdW-DF2": 1.2, "optB88-vdW": 1.27}], "agreement": {"margin": 0.03, "all methods": {"on_each_member's_sign": {"agree": 2, "disagree": 0}, "on_each_pair's_order": {"agree": 1, "disagree": 0}}, "rev-vdW-DF2 against r²SCAN+rVV10": {"on_each_member's_sign": {"agree": 2, "disagree": 0}, "on_each_pair's_order": {"agree": 1, "disagree": 0}, "mean_difference": 0.075, "mean_absolute_difference_as_percent_of_the_mean_size": 9.5, "mean_absolute_difference_in_changes_between_members_as_percent_of_their_mean_size": 6.9}, "optB88-vdW against r²SCAN+rVV10": {"on_each_member's_sign": {"agree": 2, "disagree": 0}, "on_each_pair's_order": {"agree": 1, "disagree": 0}, "mean_difference": 0.14, "mean_absolute_difference_as_percent_of_the_mean_size": 17.7, "mean_absolute_difference_in_changes_between_members_as_percent_of_their_mean_size": 5.6}}}, {"quantity": "the fastest reaction's effective free-energy barrier G at 250 °C and 10 Pa, in eV, such that its rate for a site is (kT/h) exp(−G/kT)", "methods_and_checks": ["Each member is the first loss from one small, full layer, of a molecule from its better-held half (or of the nearest pairs, for a disulfide). A molecule's going back as it came is left out of the losses by heat. Which sorts were searched depends on what lies near those molecules, such as a proton of the face's, so a difference between members may be their packings' doing. A lower path, or another reaction altogether, may exist. Plane-wave PAW DFT on slabs in the DFT code. Learned potentials proposed the structures, r²SCAN+rVV10 converged them, and any other method is a single point on those. Energies have no zero-point terms. The fastest of the searched reactions is taken for each member, by transition-state theory at 250 °C and 10 Pa, so its sort can change along the series. No rate can exceed the gas's collisions with a site. A star marks what is bound to the surface, and an amorphous face is one small patch, whose sites may not be typical. A product can fall back until its by-product leaves, or until a further step uses it up, which is assumed to take a second. An H atom that splits off an arriving molecule on a metal is assumed not to return. This method's transition states missed our check against measurements: r²SCAN+rVV10 put 18 of 19, mostly of small molecules on silicon and metals, lower against the gas than experiments do, and was off by 0.38 eV on average (76% of their mean size, or 3.7 decades in a rate at 250 °C), and rev-vdW-DF2 by 0.30 eV (59%). A second check judged r²SCAN+rVV10's mean errors by pass marks that we fixed beforehand. Its measurements are mostly of small molecules, and its desorptions mostly of weakly bound ones, near 200 K. The 55 free-energy barriers to desorption from metals were 22% off, mostly too high, which passes, but is no better than guessing one value for all (rev-vdW-DF2 was 30% off, mostly too low, and misses). Without Au and Ag r²SCAN+rVV10's error is 32%, which would miss. The 31 on bare oxides and graphite were 18% off, which passes (rev-vdW-DF2 was 29% off, and misses). The 20 prefactors of desorption were 1.5 decades off, mostly too high, which only just passes, but is no better than guessing one value for all. The 16 free-energy barriers to a first reaction on metals were 26% off, mostly too low, which misses (rev-vdW-DF2 was 26% off, mostly too low, and misses). The 14 free-energy barriers to a layer's decomposition on metals were 51% off, mostly too high, which misses, and is no better than guessing one value for all (rev-vdW-DF2 was 50% off, and misses). The worst was four times too high, in a perfect layer that left its fragments no free site, and 3 more layers gave no value. The 10 chances that a precursor reacts at a collision were 4.2 decades off, too high in 8, which misses, and is no better than guessing one value for all (rev-vdW-DF2 was 4.0 decades off, too high in 8, and misses). About half of those references are our estimates from the dose that saturates a face, whereas the calculation is for its best site. The 12 chances that H₂ or CH₄ reacts at a collision with a metal were 1.6 decades off, too high in 12, which passes (rev-vdW-DF2 was 1.0 decades off, too high in 10, and passes). The 43 full layers' densities were 27% off, which misses. On metals the outcome was right for 42 of 43 molecules that react on heating, and 18 of 27 that leave whole, which misses. Another 5 of its slowest cases hadn't ended. No rate was checked for a precursor of Mo, Ru or Hf, on a native oxide, or for any precursor on a layer. These are calculated steps on ideal slabs, and no forecast of whether or where a film grows, even where the methods agree. A rule that we built on such steps called 22 of 50 published cases of selective deposition rightly (44%), where always saying “no selectivity” gets 25."], "members": [{"member": "H₂ [hydrogen]", "note": "C₆H₆N* + H₂ → aniline + H*. In r²SCAN+rVV10 its products lie 0.37 eV above that top, which can matter more to its rate. In r²SCAN+rVV10 that rate is 10^-2.3 s⁻¹. ", "r²SCAN+rVV10": 1.59, "rev-vdW-DF2": 1.68, "optB88-vdW": 1.72}, {"member": "H₂O [water]", "note": "C₆H₆N* + H₂O → aniline + OH*. A stretch of its way has no located saddle, and a higher one may lie there. In r²SCAN+rVV10 its products lie 0.85 eV above that top, which can matter more to its rate. In r²SCAN+rVV10 that rate is 10^-1.0 s⁻¹. The energy of C₆H₆N* + H₂O → aniline + OH* with its by-product in the gas is that of the settled product, which is taken to form as that leaves. No barrier to its settling was searched for, so the rate is an upper limit. ", "r²SCAN+rVV10": 1.46, "rev-vdW-DF2": 1.61, "optB88-vdW": 1.68}], "agreement": {"margin": 0.05, "all methods": {"on_each_member's_sign": {"agree": 2, "disagree": 0}, "on_each_pair's_order": {"agree": 0, "disagree": 0, "too_close_to_tell": 1}}, "rev-vdW-DF2 against r²SCAN+rVV10": {"on_each_member's_sign": {"agree": 2, "disagree": 0}, "on_each_pair's_order": {"agree": 1, "disagree": 0}, "mean_difference": 0.12, "mean_absolute_difference_as_percent_of_the_mean_size": 7.9, "mean_absolute_difference_in_changes_between_members_as_percent_of_their_mean_size": 46.2}, "optB88-vdW against r²SCAN+rVV10": {"on_each_member's_sign": {"agree": 2, "disagree": 0}, "on_each_pair's_order": {"agree": 0, "disagree": 0, "too_close_to_tell": 1}, "mean_difference": 0.175, "mean_absolute_difference_as_percent_of_the_mean_size": 11.5, "mean_absolute_difference_in_changes_between_members_as_percent_of_their_mean_size": 69.2}}}]}